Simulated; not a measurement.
{"formula": "LaCdTl", "space_group": "P6_3/mmc", "property": "phonon-limited electrical resistivity", "method": {"name": "An attempt at harmonic phonons and their coupling to each spin's electrons by linear response in PBEsol, without spin–orbit coupling", "program": "dft", "known_error": "It leaves out magnons and disorder of the spins, and in our tests it gave 0.24 to 0.79 times the measured resistivities of seven magnets that are ordered at 300 K, and Fe's current a polarisation of 21%, against 77% measured in a film (arXiv:2412.20531)."}, "notes": ["It's in PBEsol since we don't run r²SCAN's linear response on magnets.", "The remaining notes are on the crystal's structure and ground state.", "A real form can lie above another if it is made at high pressure or temperature. DFT can also misrank two forms, as r²SCAN puts rutile above anatase, and hcp Co above bcc."], "caution": "The crystal's structure or ground state is in some doubt; see the notes after the results.", "structure": {"cell": {"a": 5.012, "c": 7.811}, "sites": [["La", "2a", 0, 0, 0], ["Cd", "2c", "1/3", "2/3", 0.25], ["Tl", "2d", "1/3", "2/3", 0.75]], "relaxed_in": "r²SCAN", "starting_structure": "a calculated one from the Materials Project"}, "values": {"resistivity_300K_microohm_cm": null}, "ground_state": {"method": "r²SCAN", "program": "dft", "energy_above_hull_meV_per_atom": 57, "magnetic_order": "ferromagnetic"}, "notes_on_the_results": {"notes": ["No value is given. PBEsol loses its moments, so the response would be of another state than the ground state's. Either state may be the real one.", "The remaining notes are on the crystal's structure and ground state.", "The crystal lies 57 meV per atom above another structure of this formula, one from OQMD in space group P6_3mc.", "DFT often gives a metal weak moments that the real one lacks, so this one's may not be real."]}, "run_times": {"this_property": ["PBEsol single point, 3 runs (6 atoms): from 11 s (75 k-points, spin-polarised) to 23 s (700 k-points, spin-polarised) on 4 vCPUs (Intel Xeon), summing to 47 s.", "PBEsol relaxation (6 atoms, 320 k-points, 6 steps): 8 s on 4 vCPUs (AMD EPYC).", "Together these used 3.7 vCPU-minutes."]}}